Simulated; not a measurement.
{"formula": "CaGe2O5", "space_group": "P-1", "property": "point defect", "of": {"defect": "Sb on Ge's site", "site": ["Ge", "1b", 0, 0, 0.5]}, "method": {"name": "HSE06 supercell at one k-point, with the atoms held where r²SCAN left them after a search in PBEsol, and corrected for its size", "program": "VASP 6.6.1, with our DFT code for the band gap and the permittivities, and pydefect 0.10.1 for the correction", "known_error": "Twenty donors' levels were 0.13 eV from measured ones on average, but the eight deeper than 0.1 eV were 0.3 off and the worst 1.2."}, "notes": ["Charges from +1 to −1 were calculated, in a supercell of 80 atoms whose images lie 9.9 Å apart. There, at one mean-value k-point, away from Γ, VASP relaxed twelve defect structures with PBEsol, and then, with r²SCAN, the best at each charge that the defect held. A relaxation stops, often at its first step in the second functional, once it is predicted to gain under 4 meV more in the first or 8 meV in the second, and that gain is counted. One that runs out of steps may have up to 50 meV left. The size correction (after Kumagai and Oba) uses a static permittivity of 10.7 to 12.1 by axis. Of three sites it is on the one that is lowest at a charge of +1, by 0.05 and 1.43 eV in PBEsol. Its other charges were started only there, and on another site its levels may differ.", "Only the nearest neighbours are listed, so longer bonds may be left out.", "The remaining notes are on the crystal's structure and ground state.", "The gap in r²SCAN is typically 20 to 30% too narrow, by our tests."], "caution": "Some of these results are doubtful; see the notes after them.", "values": {"host_band_gap_eV": 4.62, "stable_charges": null, "transition_levels": [{"charges": "+1/-1", "above_valence_band_eV": null, "below_conduction_band_eV": null}]}, "structure": {"cell": {"a": 5.424, "b": 5.536, "c": 6.882, "alpha": 105.19, "beta": 101.96, "gamma": 106.73}, "sites": [["Ca", "2i", 0.3387, 0.6807, 0.2308], ["Ge", "1a", 0, 0, 0], ["Ge", "1b", 0, 0, 0.5], ["Ge", "2i", 0.3113, 0.6807, 0.7421], ["O", "2i", 0.068, 0.9299, 0.2459], ["O", "2i", 0.0787, 0.6851, 0.8849], ["O", "2i", 0.2597, 0.3571, 0.5812], ["O", "2i", 0.3, 0.8867, 0.589], ["O", "2i", 0.3777, 0.2346, 0.0656]], "relaxed_in": "r²SCAN", "starting_structure": "a measured one from the Crystallography Open Database"}, "ground_state": {"method": "r²SCAN", "program": "our DFT code", "energy_above_hull_meV_per_atom": 0, "magnetic_order": "none"}, "notes_on_the_results": {"notes": ["VASP then ran HSE06 on four of the defect's structures and on the perfect cell, with the atoms held. Those are the states that were stable in r²SCAN or might become so, and the hybrid hasn't tested any other charge. The valence-band top is the perfect cell's highest level, moved by r²SCAN's step from its k-point to the true top, and the gap of 4.6 eV is HSE06's by our DFT code.", "As the Fermi level rises through the gap, the defect's charge seems to go from +1 to −1. (+1/−1) isn't settled: at a charge of 0, the study in r²SCAN, with self-interaction taken out, traps its electron, and the hybrid binds it less than that study does, and by under 0.6 eV if at all, on a structure from that study. Whatever that state's energy, the charges +1 and −1 cross 4.20 eV above the valence-band top and 0.42 eV below the conduction-band bottom, so the donor level is at least that deep. The charge of −1 may not be stable at all, since the state at a charge of 0 may lie lower.", "Counting from the valence-band top, the study from r²SCAN's energies, in the same gap, has (+1/0) at 4.06 eV; (0/−1) unsettled at 4.19 eV. That study's energy at a charge of 0 isn't plain r²SCAN's, whose self-interaction tends to spread a carrier. The trapped electron's energy is taken from its orbital, as calculated in the same structure without that carrier. Not all of that study's levels are settled.", "At a charge of +1, it has 6 O at 1.91 to 2.00 Å, where Ge had 6 O at 1.83 to 1.95 Å. At a charge of −1, it has 5 O at 1.99 to 2.24 Å, where Ge had 6 O at 1.83 to 1.95 Å, and one O atom has moved 1.2 Å away from the defect's site.", "With self-interaction taken out, the study in r²SCAN traps an electron 0.56 eV from the conduction-band bottom, at a charge of 0. Methods can differ by half an eV or more on such a carrier, even on one structure.", "These further numbers aren't settled. A state at a charge of 0 isn't counted, since a carrier is bound less than in r²SCAN with its self-interaction taken out. If it is counted, then by HSE06's own states, at +1, 0 and −1, the metastable (+1/0) lies 0.01 eV below the conduction-band bottom.", "HSE06 often makes so wide a gap too narrow, by a few tenths of an eV or, in the widest, by over 2 eV, so levels may lie further from one edge or both than is given, and one just inside the true gap may be missed.", "Another form of this crystal is 2 meV per atom lower, so this one may be unstable to a distortion that this supercell can't hold."]}, "run_times": {"this_property": ["Our DFT code, r²SCAN single point (16 atoms, 60 k-points): 7 s on 4 vCPUs (AMD EPYC).", "Our DFT code, HSE06 single point with band energies (16 atoms, 36 k-points, bands at 1 k-point): 27 s on 16 vCPUs (AMD EPYC).", "Our DFT code, r²SCAN single point with band energies (16 atoms, 120 k-points, bands at 4 k-points): 8 s on 16 vCPUs (AMD EPYC).", "Our DFT code, r²SCAN DFPT Γ-point phonons, permittivity and Born charges with their ground state (16 atoms, 60 k-points, 60-point k-mesh for the density and further k-points of its own for the field's response): 38 s on 16 vCPUs (AMD EPYC).", "pydefect, finite-size charge corrections, 19 runs: 2 to 5 s each on 4 vCPUs (AMD EPYC), summing to 57 s.", "Its runs, timed or not, include those on the perfect crystal, and the semilocal search for the defect's structures."]}}